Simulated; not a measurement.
{"material": "amorphous SiO₂/largely crystalline HfO₂ with an oxide layer of 50% In and 50% La, at 10.9×10¹⁴ cations/cm²", "family": "thinner and thicker dipole layers between amorphous silica and largely crystalline hafnia", "design": {"dopant": "In", "codopant": "La", "share": 50, "cations": 12}, "added_cations_1e14_per_cm2": {"In": 5.44, "La": 5.44}, "method": "Learned potentials made this structure. NEP89 quenched the two films, and PET-MAD relaxed them, and then, with every mass set to 25 u, melted the middle of the stack at 5000 K, held it at 3200 K for 4.5 ps, cooled it to 1400 K in 9 ps and then to 100 K, and relaxed it. r²SCAN at 500 eV (PAW, Γ point, dipole correction) then relaxed it for up to 12 steps, towards 0.12 eV/Å. Atoms tagged 0 stayed where the potentials put them, and those tagged 2 moved as one body. The undoped stacks' and crystalline oxides' values were calculated beforehand in the DFT code, with the same PAW files. A threshold shift is the vacuum step of a blank, which is the same stack with a layer of HfO₂, less this stack's. The blank's layer has as many cations as this one. What HSE06 adds to the blank is taken from a blank with eight. No cell was tested for whether bonds still join the silica to the hafnia.", "check_against_measurements": "At this dose the method failed its check. With La, Al and Y, mean shifts from the blank were 0.37 V off, where predicting no shift gives 0.29, though the three came out in the measured order. From the stack with no layer, which wasn't the check's zero, they were 0.20 V off. The measured values were interpolated or scaled from other doses, and the other elements and quantities are unchecked at this one. No measured shift was compared for In. Measured with La alone, in other stacks: −55 mV for each 10¹⁴/cm² (Suarez-Segovia et al., IEEE Electron Device Letters), and −0.35 V from a cap of unknown dose (Sato et al., VLSI Symposium 2008).", "limits": "There is no silicon channel, gate metal or fixed charge, and the layer was put at the interface by hand. The potentials have no explicit long-range electrostatics. PET-MAD's energies favour large dipoles more than r²SCAN's do, so it probably exaggerates differences between layers. The slab's free faces can set its gap. The melt's height is fixed by an assumed volume for each oxide, which the added thickness mostly repeats.", "note": "This is one small glass. Its step scatters from glass to glass by 0.6 to 1.2 V, depending on the layer, so only the mean of many is a prediction. A state's shares are as the DFT code divides it among the atoms, and another division would give other shares.", "zero_of_the_shifts": "The blank only adds HfO₂ to HfO₂, which should shift nothing, yet its vacuum step lies 0.41 ± 0.05 V from that of the stack with no layer, for an unknown cause. So the zero of these shifts is unsure by about that much, and those from the blank were mostly more negative than the measured ones.", "threshold_shift_of_all_cells_V": {"mean": -0.712, "standard_error": 0.066, "cells": 126, "mean_from_the_stack_with_no_layer": -0.309}, "r2SCAN": {"vacuum_step_hafnia_less_silica_eV": -0.529, "slab_gap_eV": 2.824, "highest_filled_state_shares": {"O": 0.95, "Si": 0.0, "Hf": 0.05, "La": 0.0, "In": 0.0}, "lowest_empty_state_shares": {"O": 0.57, "Si": 0.03, "Hf": 0.05, "La": 0.05, "In": 0.3}, "threshold_shift_V": -1.447, "largest_force_left_eV_per_angstrom": 0.102, "dopants": {"In": {"effective_coordination_number": 4.95, "oxygen_bond_angstrom": 2.141, "share_of_its_oxygens_on_Si": 0.23, "share_of_its_oxygens_on_Hf": 0.73}, "La": {"effective_coordination_number": 5.38, "oxygen_bond_angstrom": 2.42, "share_of_its_oxygens_on_Si": 0.25, "share_of_its_oxygens_on_Hf": 0.58}}, "Si_O_Si_bridges": 42, "oxygens_on_one_Si": 12, "O_O_bonds": 0}, "structure_from_the_learned_potentials": {"cell_angstrom": [10.5, 10.5, 31.0], "elements": "O O Si O Si O O O O O Si Si O O O O O O O Si O O Si O O O O O Si O O O O Si O Si O Si O O Si O O O Si O O O Si O Si Si Si Si Si O O O O O O O O O Si Si Si Si O Si O Si Hf O O O Hf Hf O O O O O O Hf Hf O O O O O O O O O O O O O O O Hf Hf O O Hf Hf O O Hf Hf O O O Hf O O Hf Hf Hf O Hf O O O O O Hf O O Hf Hf O Hf O O O O Hf Hf O O Hf Hf O La O In In In O O In La O O O O O O O O O La La O O O La O O In In La", "tags": "000100110111100000111011001101010000010101100100101111111100111110000000112212212121222121111221222222112111122221221122112121122211211112121112111111111111111111111111111111", "positions_angstrom": [[3.497, 2.172, 6.524], [4.709, 10.22, 8.85], [0.591, 2.062, 8.885], [7.391, 2.522, 9.615], [2.102, 1.363, 6.534], [1.678, 7.81, 5.426], [0.714, 2.23, 10.464], [3.021, 1.108, 10.595], [9.574, 1.588, 8.542], [8.807, 0.442, 10.707], [6.854, 3.993, 10.003], [9.318, 5.278, 11.63], [5.545, 4.053, 10.959], [1.025, 2.388, 5.868], [9.637, 4.157, 6.616], [4.038, 8.484, 6.078], [7.383, 0.137, 8.493], [5.687, 0.768, 6.684], [1.378, 9.307, 15.06], [4.67, 5.158, 11.805], [10.227, 6.085, 10.543], [10.448, 8.305, 9.159], [4.473, 1.061, 9.858], [8.1, 4.607, 10.833], [1.365, 6.654, 7.806], [8.922, 6.267, 8.237], [8.203, 7.731, 10.319], [2.378, 7.817, 10.096], [2.509, 8.99, 6.184], [9.489, 8.928, 12.313], [2.26, 10.498, 5.658], [0.911, 0.062, 11.801], [4.19, 7.248, 8.454], [8.236, 1.189, 9.361], [9.948, 6.637, 5.891], [6.011, 10.142, 7.825], [7.526, 5.428, 6.197], [4.024, 7.649, 10.071], [5.747, 3.474, 6.598], [4.564, 8.076, 13.661], [4.978, 2.168, 7.138], [6.785, 8.415, 12.323], [10.109, 4.29, 12.609], [4.911, 2.234, 8.781], [9.001, 5.64, 6.745], [4.427, 8.917, 11.125], [5.216, 6.1, 6.558], [1.629, 1.094, 8.082], [0.529, 2.12, 16.963], [0.963, 3.523, 8.245], [5.295, 9.004, 12.535], [9.441, 7.081, 9.502], [5.672, 1.535, 12.697], [1.728, 1.529, 11.523], [8.252, 7.913, 11.935], [4.806, 6.493, 10.86], [0.994, 3.678, 16.952], [1.835, 2.394, 12.835], [6.573, 4.87, 8.651], [2.074, 9.091, 7.736], [7.089, 2.214, 12.922], [5.49, 1.235, 11.085], [9.368, 0.808, 13.292], [5.438, 10.467, 13.199], [9.742, 0.039, 11.959], [6.244, 4.941, 7.044], [4.938, 7.596, 7.086], [1.471, 7.997, 8.732], [6.199, 8.6, 7.358], [1.042, 6.544, 6.207], [1.518, 5.007, 5.923], [0.704, 3.779, 6.643], [0.506, 0.664, 20.334], [7.612, 3.906, 17.861], [6.258, 6.276, 23.759], [9.758, 3.754, 23.569], [6.394, 5.704, 17.619], [8.007, 5.161, 24.051], [8.003, 9.04, 25.505], [8.341, 6.367, 18.195], [6.257, 3.752, 23.567], [4.2, 3.311, 16.872], [2.757, 6.276, 23.761], [1.414, 2.441, 20.763], [4.506, 5.162, 24.051], [1.006, 10.414, 24.037], [8.01, 6.601, 25.571], [4.314, 6.05, 18.028], [9.756, 1.033, 23.751], [4.265, 5.206, 21.848], [0.923, 6.0, 18.011], [8.067, 4.537, 21.771], [1.052, 4.99, 21.845], [4.504, 9.041, 25.509], [4.507, 6.601, 25.574], [7.199, 8.664, 19.455], [6.254, 9.004, 23.556], [4.505, 3.787, 25.52], [9.757, 6.279, 23.749], [4.505, 1.346, 25.566], [9.757, 9.007, 23.554], [6.258, 7.751, 25.142], [4.263, 6.247, 20.132], [4.641, 10.269, 21.924], [2.757, 9.002, 23.555], [9.645, 4.631, 17.708], [8.096, 6.061, 20.465], [2.695, 4.806, 19.713], [6.29, 1.389, 19.021], [1.006, 5.162, 24.05], [9.757, 7.749, 25.136], [1.008, 3.788, 25.522], [1.006, 1.345, 25.568], [5.347, 5.31, 13.303], [2.757, 7.75, 25.142], [2.756, 1.028, 23.75], [8.052, 7.906, 14.635], [4.649, 3.877, 14.928], [9.757, 2.495, 25.149], [6.256, 2.494, 25.148], [1.667, 1.184, 17.595], [2.984, 9.257, 21.325], [8.005, 3.787, 25.524], [7.518, 1.703, 15.848], [2.755, 3.752, 23.566], [7.57, 7.36, 21.788], [4.739, 8.132, 20.62], [4.505, 10.412, 24.035], [1.002, 6.6, 25.571], [6.256, 1.029, 23.753], [7.764, 1.831, 17.752], [2.884, 3.67, 21.448], [8.006, 1.345, 25.57], [0.918, 6.126, 20.058], [1.117, 10.162, 21.896], [6.129, 5.068, 15.692], [10.471, 9.815, 18.908], [1.005, 9.04, 25.508], [9.049, 8.469, 18.486], [8.006, 10.415, 24.036], [6.248, 7.54, 16.719], [6.218, 5.706, 19.716], [6.486, 8.951, 21.444], [2.756, 2.494, 25.145], [4.195, 10.018, 17.53], [3.934, 1.62, 18.648], [8.035, 10.138, 17.474], [1.656, 4.488, 13.267], [9.783, 6.808, 15.052], [9.973, 3.468, 21.47], [9.809, 7.368, 20.099], [4.629, 2.42, 13.591], [6.041, 9.31, 17.824], [1.863, 9.344, 17.341], [3.102, 4.927, 11.92], [9.274, 1.708, 20.687], [2.532, 10.399, 19.774], [9.981, 8.234, 16.698], [10.367, 1.577, 15.621], [2.378, 7.448, 20.44], [9.314, 4.951, 15.746], [8.609, 6.448, 12.57], [9.797, 4.765, 19.782], [2.001, 8.452, 13.232], [8.725, 2.937, 14.216], [4.388, 2.553, 20.833], [0.93, 6.552, 13.818], [9.742, 2.406, 17.999], [6.66, 2.159, 21.439], [2.893, 4.758, 15.012], [7.587, 0.035, 21.876], [6.181, 6.938, 14.596], [2.704, 4.852, 17.293], [9.038, 10.048, 15.266]]}, "structure_after_r2SCAN": {"cell_angstrom": [10.5, 10.5, 31.0], "elements": "O O Si O Si O O O O O Si Si O O O O O O O Si O O Si O O O O O Si O O O O Si O Si O Si O O Si O O O Si O O O Si O Si Si Si Si Si O O O O O O O O O Si Si Si Si O Si O Si Hf O O O Hf Hf O O O O O O Hf Hf O O O O O O O O O O O O O O O Hf Hf O O Hf Hf O O Hf Hf O O O Hf O O Hf Hf Hf O Hf O O O O O Hf O O Hf Hf O Hf O O O O Hf Hf O O Hf Hf O La O In In In O O In La O O O O O O O O O La La O O O La O O In In La", "tags": "000100110111100000111011001101010000010101100100101111111100111110000000112212212121222121111221222222112111122221221122112121122211211112121112111111111111111111111111111111", "positions_angstrom": [[3.497, 2.172, 6.524], [4.709, 10.22, 8.85], [0.591, 2.062, 8.885], [7.379, 2.496, 9.601], [2.102, 1.363, 6.534], [1.678, 7.81, 5.426], [0.744, 2.178, 10.461], [3.036, 1.027, 10.599], [9.574, 1.588, 8.542], [8.793, 0.345, 10.647], [6.863, 3.969, 9.974], [9.41, 5.11, 11.538], [5.563, 3.979, 10.917], [1.025, 2.388, 5.868], [9.637, 4.157, 6.616], [4.038, 8.484, 6.078], [7.383, 0.137, 8.493], [5.687, 0.768, 6.684], [1.288, 8.95, 14.928], [4.565, 4.981, 11.726], [10.306, 5.991, 10.485], [10.448, 8.305, 9.159], [4.475, 1.039, 9.842], [8.143, 4.573, 10.734], [1.365, 6.654, 7.806], [8.922, 6.267, 8.237], [8.229, 7.59, 10.352], [2.361, 7.798, 10.093], [2.509, 8.99, 6.184], [9.468, 8.756, 12.279], [2.26, 10.498, 5.658], [0.869, -0.09, 11.671], [4.19, 7.248, 8.454], [8.236, 1.189, 9.361], [9.948, 6.637, 5.891], [6.011, 10.142, 7.825], [7.526, 5.428, 6.197], [3.999, 7.587, 10.064], [5.747, 3.474, 6.598], [4.518, 7.967, 13.632], [4.978, 2.168, 7.138], [6.719, 8.023, 12.277], [10.13, 4.041, 12.474], [4.911, 2.234, 8.781], [9.001, 5.64, 6.745], [4.468, 8.82, 11.096], [5.216, 6.1, 6.558], [1.629, 1.094, 8.082], [0.574, 1.623, 16.789], [0.963, 3.523, 8.245], [5.33, 8.823, 12.51], [9.483, 7.033, 9.509], [5.727, 1.357, 12.638], [1.706, 1.379, 11.497], [8.254, 7.688, 11.979], [4.631, 6.363, 10.858], [1.049, 3.174, 16.809], [1.767, 2.142, 12.874], [6.573, 4.87, 8.651], [2.074, 9.091, 7.736], [7.029, 2.231, 12.886], [5.532, 1.124, 11.033], [9.274, 0.579, 13.193], [5.714, 10.268, 13.112], [9.716, -0.143, 11.869], [6.244, 4.941, 7.044], [4.938, 7.596, 7.086], [1.471, 7.997, 8.732], [6.199, 8.6, 7.358], [1.042, 6.544, 6.207], [1.518, 5.007, 5.923], [0.704, 3.779, 6.643], [0.516, 0.031, 20.131], [7.628, 3.376, 17.64], [6.245, 5.568, 23.545], [9.745, 3.045, 23.355], [6.406, 5.184, 17.434], [7.995, 4.453, 23.837], [7.991, 8.332, 25.291], [8.337, 5.817, 18.01], [6.245, 3.044, 23.353], [4.235, 2.855, 16.688], [2.745, 5.567, 23.546], [1.383, 1.817, 20.567], [4.494, 4.454, 23.837], [0.993, 9.705, 23.823], [7.998, 5.893, 25.357], [4.325, 5.549, 17.848], [9.744, 0.324, 23.537], [4.258, 4.543, 21.641], [0.902, 5.5, 17.87], [8.048, 3.864, 21.551], [1.038, 4.339, 21.642], [4.492, 8.333, 25.295], [4.495, 5.892, 25.36], [7.179, 8.081, 19.262], [6.242, 8.296, 23.341], [4.493, 3.079, 25.306], [9.745, 5.57, 23.535], [4.493, 0.637, 25.352], [9.745, 8.299, 23.339], [6.246, 7.042, 24.927], [4.264, 5.621, 19.948], [4.652, 9.632, 21.708], [2.745, 8.294, 23.341], [9.681, 4.118, 17.529], [8.077, 5.419, 20.279], [2.687, 4.201, 19.5], [6.262, 0.766, 18.782], [0.994, 4.453, 23.836], [9.745, 7.041, 24.922], [0.995, 3.079, 25.308], [0.994, 0.636, 25.354], [5.17, 5.154, 13.24], [2.745, 7.042, 24.928], [2.744, 0.32, 23.535], [8.013, 7.597, 14.48], [4.639, 3.531, 14.811], [9.745, 1.786, 24.935], [6.244, 1.786, 24.933], [1.631, 0.621, 17.456], [2.982, 8.635, 21.121], [7.993, 3.079, 25.309], [7.612, 1.168, 15.705], [2.743, 3.043, 23.352], [7.553, 6.694, 21.598], [4.728, 7.489, 20.448], [4.493, 9.704, 23.821], [0.99, 5.892, 25.357], [6.244, 0.32, 23.539], [7.794, 1.312, 17.608], [2.862, 3.042, 21.238], [7.994, 0.637, 25.355], [0.896, 5.548, 19.918], [1.109, 9.515, 21.683], [6.215, 4.622, 15.485], [10.519, 9.157, 18.741], [0.993, 8.332, 25.294], [9.037, 7.888, 18.313], [7.994, 9.707, 23.822], [6.237, 7.068, 16.594], [6.21, 5.073, 19.516], [6.477, 8.283, 21.247], [2.744, 1.786, 24.931], [4.182, 9.468, 17.317], [3.909, 1.077, 18.395], [8.099, 9.624, 17.35], [1.655, 4.231, 13.211], [9.738, 6.431, 14.862], [9.939, 2.804, 21.236], [9.78, 6.758, 19.936], [4.544, 2.082, 13.48], [6.066, 8.872, 17.671], [1.874, 8.736, 17.213], [3.036, 4.565, 11.758], [9.241, 1.055, 20.387], [2.54, 9.791, 19.57], [9.993, 7.706, 16.539], [10.454, 1.163, 15.408], [2.375, 6.847, 20.24], [9.396, 4.56, 15.579], [8.737, 6.233, 12.547], [9.797, 4.161, 19.585], [1.993, 8.176, 13.104], [8.788, 2.64, 14.163], [4.338, 1.908, 20.59], [0.959, 6.256, 13.696], [9.765, 1.901, 17.784], [6.594, 1.456, 21.251], [2.903, 4.463, 14.942], [7.583, -0.637, 21.666], [6.113, 6.653, 14.506], [2.698, 4.393, 17.156], [9.122, 9.67, 15.133]]}, "run_times": ["melt and quench of 2 cells with the learned potential PET-MAD, 64 runs (174 atoms): 2,218 to 4,965 s each on 4 vCPUs (AMD EPYC, Intel Xeon).", "r²SCAN relaxation, 128 runs (174 atoms): 149 to 1,180 s each on 16 vCPUs (AMD EPYC, Intel Xeon).", "HSE06 single point, 4 runs (174 atoms): 470 to 795 s each on 16 vCPUs (AMD EPYC, Intel Xeon)."]}